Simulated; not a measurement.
{"title": "A matched pair for the selective deposition of Mo: Mo(CO)₆, with no inhibitor, on Ta(110) and on SiO₂", "precursor": "Mo(CO)₆ [hexacarbonylmolybdenum]", "co-reactant": "H₂ [hydrogen]", "series": ["Selective deposition: Mo(CO)₆ [hexacarbonylmolybdenum], with no inhibitor, on two surfaces. The first is each member in turn, and the second is amorphous SiO₂ with 4.1 OH per nm²", "Selective deposition: each precursor, with no inhibitor, on two surfaces. The first is bare Ta(110), and the second is amorphous SiO₂ with 4.1 OH per nm²"], "method": "Plane-wave PAW DFT, on periodic slabs. Learned potentials quenched any glass and proposed the poses and paths, and r²SCAN+rVV10 refined the lowest, so it gives the structures, bond lengths and charges. The other functionals' energies are single points on those structures, with hybrids only where the slab has a gap. A lower pose or path may exist, and only a few sorts of first reaction were searched.", "known_errors": "Such calculations failed our test of whether they predict a measured selectivity. A kinetic rule, which we fixed beforehand, turned their energies into a call of growth on one surface, on the other, or with no selectivity. It was right for 22 of 50 published cases (44%), where always saying “no selectivity” is right for 25. Of the 25 selective cases it got 6 and had 3 backwards, and it called 9 of the other 25 selective. Where all the functionals agreed it was right for 19 of 38. On 24 further cases it got 11, as does that same guess. This tests the slabs, the energies and that rule together, and says nothing of any one energy's accuracy. The simpler comparisons of rates that are given here weren't tested themselves, and neither they nor the methods' agreement should be read as a forecast of whether or where a film grows. Each surface is one small, ideal patch, which is taken to stay as it is. A rate is that of the most reactive site that was found, however scarce, so a face with few such sites can seem as reactive as one with many. Steps, grain boundaries, dirt, later reactions, the precursor's decomposition in the gas and the growth of nuclei are left out, so a ratio of first steps' rates isn't a film's selectivity. This method's transition states missed our check against measurements: r²SCAN+rVV10 put 18 of 19, mostly of small molecules on silicon and metals, lower against the gas than experiments do, and was off by 0.38 eV on average (76% of their mean size, or 3.7 decades in a rate at 250 °C), and rev-vdW-DF2 by 0.30 eV (59%). A second check judged r²SCAN+rVV10's mean errors by pass marks that we fixed beforehand. Its measurements are mostly of small molecules, and its desorptions mostly of weakly bound ones, near 200 K. The 55 free-energy barriers to desorption from metals were 22% off, mostly too high, which passes, but is no better than guessing one value for all (rev-vdW-DF2 was 30% off, mostly too low, and misses). Without Au and Ag r²SCAN+rVV10's error is 32%, which would miss. The 31 on bare oxides and graphite were 18% off, which passes (rev-vdW-DF2 was 29% off, and misses). The 20 prefactors of desorption were 1.5 decades off, mostly too high, which only just passes, but is no better than guessing one value for all. The 16 free-energy barriers to a first reaction on metals were 26% off, mostly too low, which misses (rev-vdW-DF2 was 26% off, mostly too low, and misses). The 14 free-energy barriers to a layer's decomposition on metals were 51% off, mostly too high, which misses, and is no better than guessing one value for all (rev-vdW-DF2 was 50% off, and misses). The worst was four times too high, in a perfect layer that left its fragments no free site, and 3 more layers gave no value. The 10 chances that a precursor reacts at a collision were 4.2 decades off, too high in 8, which misses, and is no better than guessing one value for all (rev-vdW-DF2 was 4.0 decades off, too high in 8, and misses). About half of those references are our estimates from the dose that saturates a face, whereas the calculation is for its best site. The 12 chances that H₂ or CH₄ reacts at a collision with a metal were 1.6 decades off, too high in 12, which passes (rev-vdW-DF2 was 1.0 decades off, too high in 10, and passes). The 43 full layers' densities were 27% off, which misses. On metals the outcome was right for 42 of 43 molecules that react on heating, and 18 of 27 that leave whole, which misses. Another 5 of its slowest cases hadn't ended. No rate was checked for a precursor of Mo, Ru or Hf, on a native oxide, or for any precursor on a layer. The SiO₂ slab isn't in its lowest form. The values here count from the slab as it was prepared, unless they say otherwise.", "definitions": "Energies are electronic ones, in eV, with no zero-point term. A binding energy, a top and a reaction energy count from the surface and the molecule apart, and are negative where they lie lower. A reaction's top is its highest saddle, or what stands in for one, and its products may lie higher still. Its barrier is that top above the whole molecule's bound state, as it's given. No barrier was searched between that state and the gas or a path's start, so the desorption barrier is taken as the binding's size. A reaction's values are those of the site where its path was followed, and its product may lie lower at another. A table of the fastest reaction's rates takes each method's own fastest at each temperature. A star marks what is bound to the surface, and ·H a molecule or ligand that has taken up a hydrogen.", "rates": {"about": "Rates are by transition-state theory, from each named method's energies on r²SCAN+rVV10's structures, with a value for each temperature. The spread is the range of the methods' logarithms. rev-vdW-DF2 and optB88-vdW are close kin, so their agreement shows little. Gases are ideal, with their translation, rigid rotation, symmetry number and spin. Calculated vibrations are r²SCAN+rVV10's harmonic ones, of the whole molecule and of the surface's light atoms that it engages. A small imaginary one counts as real, and any under 50 cm⁻¹ is raised to that. Estimated vibrations come from a rule of ours, which turns a gas's rigid motions into soft vibrations and is fitted to calculated ones, so their prefactors are only typical ones. On 919 calculated states, most of them outside that fit, it misses the free energy's thermal part by 12% on average (about 13-fold in a rate at 280 °C), and by far more with bulky ligands, so it's shifted to match a like calculated state where there is one. Every site is taken to cover 0.2 nm², to match the calculated one, to ignore its neighbours and to trap each molecule that strikes it while it's empty. Desorption follows from that by detailed balance. “At once” marks a constant over kT/h, about 10¹³ s⁻¹, where this theory fails and no spread is given. A reaction's rate is how fast an unreacted site is converted for good, if that were its only reaction. A product can fall back until its by-product leaves, or until a further step uses it up, which is assumed to take a second. Only the time that a site spends unreacted is counted, so a rate can exceed that step's. The rate includes the wait for a molecule, so it can't exceed the collisions, and methods that all reach that limit may still differ on the barrier. Tunnelling, other conformers and a weakly bound molecule's free gliding are left out, so the spread isn't the whole error. These are single steps on an ideal face, and not rates of growth.", "celsius": [150, 250, 350], "pressures_Pa": {"precursor": 10, "co-reactant": 100}}, "surfaces": {"Ta(110)": {"is": "bare Ta(110)", "work_function_eV": {"r²SCAN+rVV10": 4.98}}, "SiO₂": {"is": "amorphous SiO₂ with 4.1 OH per nm²", "note": "This is one patch of 1.5 nm² of one glass, whose sites differ from each other and from other patches'. It has strained small rings, and hollows about 5 Å deep.", "slab's_band_edges_from_the_vacuum_eV": {"r²SCAN+rVV10": {"highest_filled": -8.15, "lowest_empty": -1.93}, "HSE06-D3(BJ)": {"highest_filled": -9.09, "lowest_empty": -1.75}}}}, "precursor_on_the_clean_surfaces": {"SiO₂": {"cell": "1.45 nm², 101 atoms before the gas, 1×1 k-points and 540 eV", "whole_molecule": {"held_by": "2 hydrogen bonds between its O and the face's H", "shortest_distances_Å": {"its O to the face's H": 1.9}, "bader_charge_of_the_bound_molecule_e": 0.0, "binding_energy_eV": {"r²SCAN+rVV10": -0.76, "rev-vdW-DF2": -0.64, "optB88-vdW": -0.95, "HSE06-D3(BJ)": -0.89, "ωB97M-V": -0.78, "spread": "0.31 eV (41%)"}, "vibrations": "calculated"}, "fastest_reaction_by_r²SCAN+rVV10_at_250_C": {"equation": "Mo(CO)₆ → Mo(CO)₅* + CO", "sort": "loss of its CO to the gas", "lengths_at_its_top_Å": {"Mo–C, parting": 3.02, "Mo–O, forming": 2.88}, "barrier_eV": {"r²SCAN+rVV10": 1.13, "rev-vdW-DF2": 1.16, "optB88-vdW": 1.09, "HSE06-D3(BJ)": 1.14, "ωB97M-V": 0.99, "spread": "0.17 eV (15%)"}, "reaction_energy_with_the_by_product_in_the_gas_eV": {"r²SCAN+rVV10": 0.25, "rev-vdW-DF2": 0.41, "optB88-vdW": 0.06, "HSE06-D3(BJ)": 0.16, "ωB97M-V": 0.05, "spread": "0.36 eV (144%)"}, "desorption_barrier_of_the_by_product_eV": {"r²SCAN+rVV10": 0.11, "rev-vdW-DF2": 0.09, "optB88-vdW": 0.14, "HSE06-D3(BJ)": 0.12, "ωB97M-V": 0.11, "spread": "0.05 eV (45%)"}, "vibrations": "calculated", "log10_prefactor_per_second_at_250_C": 13.3}}}, "co_reactant_on_what_the_precursor_leaves_at_250_C": {"SiO₂": {"the_fragment": "It's the product of Mo(CO)₆ → Mo(CO)₅* + CO. The fragment is taken as given. By r²SCAN+rVV10 at 250 °C and 10 Pa it forms at 10^-4.7 s⁻¹ for each site. An atom that is called the face's may be the fragment's.", "cell": "1.45 nm², 112 atoms before the gas, 1×1 k-points and 540 eV", "doubts": ["Some of these results are doubtful; see the notes after them."], "whole_molecule": {"held_by": "no bond or hydrogen bond, going by distances", "shortest_distances_Å": {"its H to the face's Si": 3.43}, "bader_charge_of_the_bound_molecule_e": 0.0, "binding_energy_eV": {"r²SCAN+rVV10": -0.07, "rev-vdW-DF2": -0.12, "optB88-vdW": -0.1, "HSE06-D3(BJ)": -0.1, "ωB97M-V": -0.05, "spread": "0.07 eV"}, "vibrations": "calculated", "desorption": {"log10_prefactor_per_second_at_250_C": 11.3, "log10_rate_constant_per_second": {"r²SCAN+rVV10": [11.5, 11.5, 11.5], "rev-vdW-DF2": [10.9, 11.0, 11.0], "optB88-vdW": [11.2, 11.2, 11.2], "HSE06-D3(BJ)": [11.1, 11.2, 11.2], "ωB97M-V": [11.7, 11.7, 11.6], "spread": [0.8, 0.7, 0.6]}}}, "fastest_reaction_by_r²SCAN+rVV10_at_250_C": {"equation": "Mo(CO)₅* + H₂ → Mo(CO)₅(H₂), which leaves the face", "sort": "displacement of the whole fragment from the face", "lengths_at_its_top_Å": {"Mo–O, parting": 3.05, "Mo–H, forming": 2.65}, "barrier_eV": {"r²SCAN+rVV10": 0.42, "rev-vdW-DF2": 0.44, "optB88-vdW": 0.45, "HSE06-D3(BJ)": 0.39, "ωB97M-V": 0.41, "spread": "0.06 eV (14%)"}, "top_eV": {"r²SCAN+rVV10": 0.35, "rev-vdW-DF2": 0.31, "optB88-vdW": 0.36, "HSE06-D3(BJ)": 0.29, "ωB97M-V": 0.36, "spread": "0.07 eV (20%)"}, "reaction_energy_with_the_by_product_in_the_gas_eV": {"r²SCAN+rVV10": 0.83, "rev-vdW-DF2": 0.69, "optB88-vdW": 1.06, "HSE06-D3(BJ)": 0.88, "ωB97M-V": 0.79, "spread": "0.37 eV (45%)"}, "desorption_barrier_of_the_by_product_eV": {"r²SCAN+rVV10": 0.82, "rev-vdW-DF2": 0.72, "optB88-vdW": 0.97, "HSE06-D3(BJ)": 0.97, "ωB97M-V": 0.81, "spread": "0.25 eV (30%)"}, "vibrations": "calculated", "log10_prefactor_per_second_at_250_C": 10.7}, "log10_rate_of_the_fastest_reaction_per_site_per_second": {"r²SCAN+rVV10": [0.0, 1.2, 1.9], "rev-vdW-DF2": [0.7, 1.6, 2.2], "optB88-vdW": [-2.5, -0.1, 1.4], "HSE06-D3(BJ)": [-0.3, 1.5, 2.3], "ωB97M-V": [0.1, 1.2, 1.9], "spread": [3.2, 1.7, 0.9]}, "other_reactions": [{"equation": "Mo(CO)₅* + H₂ → Mo(CO)₄(H₂)* + CO", "doubts": ["Some of these results are doubtful; see the notes after them."], "r²SCAN+rVV10": {"top_eV": 1.08, "reaction_energy_with_the_by_product_in_the_gas_eV": 0.98}, "notes_on_the_results": {"doubts": ["Its saddle is DFT's version of a proposed path's top, and wasn't joined to the reactants and the product, so a higher one may lie on the way."]}}], "notes_on_the_results": {"doubts": ["D3's coefficients for Mo switch near these structures, by a step of about 0.08 eV for each such atom, so HSE06-D3(BJ)'s values are less sure."]}}}, "comparison": {"about": "These are calculated steps on ideal slabs, and no forecast of whether or where a film grows, even where the methods agree. A rule that we built on such steps called 22 of 50 published cases of selective deposition rightly (44%), where always saying “no selectivity” gets 25. What follows comes from the same states as the rates above. The precursor's uptake is how often an empty site gains it for at least a second. Where the bound molecule stays that long, every collision is assumed to count, less any that a calculated saddle before that state turns back. Otherwise it's the collisions times the chance of its likeliest reaction that leaves its central atom there. It has a range where a product can fall back or carry that atom off, or where the whole molecule, if it ignored its neighbours, would fill most sites but leaves within a second, as the further step that uses that state up takes a second or no time. Where r²SCAN+rVV10 has a by-product leave within that second, its calculated exit is the further step, and gives no range.", "log10_of_the_precursor's_uptake_on_Ta(110)_over_that_on_SiO₂": {"r²SCAN+rVV10": [9.9, 8.1], "rev-vdW-DF2": [11.6, 10.3, 9.3], "optB88-vdW": [7.1, 6.6, 6.2]}, "at_250_C": "By r²SCAN+rVV10, on Ta(110) the precursor binds by 8.8 eV and stays, and is assumed to be taken up at every collision, which is an upper limit, as any barrier on its way in is left out. On Ta(110) its bound state already has a bond far longer than in the gas, and so is partly reacted. On SiO₂ the precursor is taken up by reacting (Mo(CO)₆ → Mo(CO)₅* + CO), at about 10^-5 s⁻¹. Its calculated uptake is at least tenfold faster on Ta(110) by all 3 methods."}, "run_times": {"about": "Measured hours of all the calculations that this pair draws on, most of which other records share. A card is a GPU.", "programs": ["dft", "dft", "PET-MAD-S 1.6.0", "dft-python", "simple-dftd3 1.7"], "r²SCAN+rVV10": {"core_hours": 1116.69}, "rev-vdW-DF2": {"core_hours": 50.15}, "optB88-vdW": {"core_hours": 39.82}, "HSE06-D3(BJ)": {"core_hours": 7.72, "card_hours": 0.04}, "ωB97M-V": {"core_hours": 40.62, "card_hours": 0.08}, "searches, and other runs": {"core_hours": 201.36, "card_hours": 0.1}}}